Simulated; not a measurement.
{"formula": "Ba2GaAsN", "space_group": "P2_1/m", "property": "optical response and colour of a metal", "method": {"name": "r²SCAN+rVV10", "program": "dft", "known_error": "In our tests on 21 metals, its reflectance near 633 nm missed the measured one by 4 percentage points in the median, but by 19 to 28 in copper, TiN and AuAl₂, and in an earlier test by 38 in VN."}, "notes": ["The spectrum is that of independent particles, without local fields or spin–orbit coupling. The free electrons' damping isn't calculated, but taken as 0.1 eV. The transitions between bands are smeared by 0.1 eV, and their lifetimes, which would smooth peaks and dips, are left out.", "A reflectance is a flat surface's at normal incidence, and the colour is that of its mirror reflection in daylight. They and ε are means over polarisations. The film is free-standing and has that mean ε, and the sunlight is AM1.5G. The sphere is far smaller than the wavelength, and a value for a range is a mean over photon energy. The dip is the lowest clear local minimum from 390 to 750 nm, and its place is only rough.", "The lowest plasmon is taken as the first energy at which ε₁ rises through zero with an ε₂ under 2, or under 5 if that zero is sharp. The strongest peak of energy loss can lie far higher. Over 8 eV ε₁ often grazes zero, so the plasmon can be many eV wide, and another zero could have counted. Its energy hasn't been tested against measurement."], "values": {"unscreened_plasma_energy_of_free_electrons_eV": 2.33, "least_unscreened_plasma_energy_over_polarisations_eV": 1.15, "polarisation_of_plasmon_and_onset": "in the direction in which the crystal conducts best", "lowest_plasmon_eV": 11.1, "interband_onset_eV": null, "reflectance_percent": {"450 nm": 29, "550 nm": 27, "633 nm": 26, "650 nm": 26}, "permittivity_at_633_nm": {"ε1": 7.2, "ε2": 4.4}, "dip_in_reflectance": {"wavelength_nm": 640, "reflectance_percent": 25}, "interband_ε2": {"0.5 eV": 5.9, "0.75 eV": 2.9, "1 eV": 6.2, "1.25 eV": 5.3, "1.5 eV": 5.9, "2 eV": 4.8, "3 eV": 7.9, "5 eV": 6.6}, "colour_CIELAB": {"L*": 60, "a*": 0, "b*": -2, "C*": 2}, "sunlight_absorbed_by_an_opaque_piece_percent": 69, "daylight_through_a_10_nm_film_percent": 55, "width_of_hyperbolic_range_eV": 0.35, "absorption_of_a_small_sphere_in_water_um2_per_um3": {"400 to 700 nm": 11, "700 to 1350 nm": 7.6}, "mean_interband_ε2_from_800_to_2500_nm": 5.0}, "structure": {"cell": {"a": 7.047, "b": 4.096, "c": 9.645, "beta": 111.15}, "sites": [["Ba", "2e", 0.1955, 0.25, 0.3793], ["Ba", "2e", 0.2145, 0.25, 0.9722], ["Ga", "2e", 0.5332, 0.25, 0.7344], ["As", "2e", 0.6776, 0.25, 0.2922], ["N", "2e", 0.816, 0.25, 0.8371]], "relaxed_in": "r²SCAN+rVV10", "starting_structure": "a calculated one from the Alexandria database"}, "ground_state": {"method": "r²SCAN+rVV10", "program": "dft", "energy_above_hull_meV_per_atom": 100, "magnetic_order": "none"}, "notes_on_the_results": {"notes": ["The free electrons' plasma energy is 2.33 eV (3.5 along b, 1.7 at 42° from a and 1.1 at 21° from c). The plasmon is given for light polarised in the direction in which the crystal conducts best. That polarisation's ε₁ first rises through zero at 1.14 eV, but with an ε₂ of 4.6 that is too damped to count as a plasmon. With such a loss a zero counts only if its width is under a fifth of its energy, and this one's width is 0.88 eV. The lowest zero that is sharp, or has little loss, is the plasmon at 11.10 eV.", "Up to 8 eV, the mean ε₂ of the transitions between bands has local peaks of 6.7 at 1.1 eV, 8.0 at 3.1 eV and 7.8 at 4.7 eV. For light polarised in the direction in which the crystal conducts best, the ε₂ of the transitions between bands is already over 1 at 0.3 eV, the lowest energy that is looked at, so no onset is given. A clear window, in which it stays under 1 just above the plasmon, is looked for only where the plasmon lies under 5 eV.", "At 633 nm, by axis, ε is 3.1 + 2.8i along a, 7.9 + 8.1i along b and 11 + 2.3i perpendicular to the ab plane. Depending on the polarisation, the reflectance runs from 15 to 33%, a contrast of 18 points.", "Between 0.5 and 5 eV, a small sphere of it in water absorbs with its most prominent peak at 1.16 eV, where its cross-section for each volume is 9.3 μm² per μm³ and ε is 0.20 + 4.4i for the polarisation that absorbs most. By 5 eV that cross-section has risen further, to 47. The sphere's plasmon needs ε₁ near −3.5 and a small ε₂.", "From 0.54 eV to 0.89 eV the crystal is hyperbolic: ε₁ is negative for one polarisation and positive for another, and in both larger in size than ε₂. The loss matters least at 0.68 eV, where ε is −17 + 5.4i along b and 6.8 + 2.8i at 31° from a. Its lower end is set by the positive ε₁, and just beyond it ε is 4.0 + 4.2i at 19° from c. Its upper end is set by the negative ε₁, and just beyond it ε is −4.0 + 4.3i along b."]}, "run_times": {"this_property": ["r²SCAN+rVV10 single point with independent-particle optics (10 atoms, 240 k-points, 120-point k-mesh for the optics, 146 bands, k·p interpolation between the k-points): 41 s on 16 vCPUs (AMD EPYC)."]}}